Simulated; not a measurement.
{"formula": "DyNiAl2", "space_group": "Cmcm", "property": "plasma frequency and Fermi velocity", "method": {"name": "r²SCAN", "program": "Our DFT code and BoltzTraP2 26.3.1", "known_error": "In our tests on 28 metals, its plasma frequencies missed the measured ones by 13% in the median and were mostly too high, most of all in the magnets Fe and FeSn, at 1.7 and 2.6 times the measured."}, "notes": ["BoltzTraP2 interpolated the bands from 672 irreducible k-points. The sums over the Fermi surface are at 300 K, without spin–orbit coupling. The plasma frequency is Drude's, unscreened. All electrons are taken to have one mean free path λ, which isn't calculated. Correlations that make electrons heavier are left out.", "The remaining notes are on the crystal's structure and ground state.", "Dy is calculated as trivalent, with its 4f electrons held in the core, so their moment and levels are left out. Its PAW file is pslibrary's, regenerated with an added f projector that was set by agreement with VASP."], "structure": {"cell": {"a": 4.029, "b": 10.226, "c": 6.825}, "sites": [["Dy", "4c", 0, 0.0597, 0.25], ["Ni", "4c", 0, 0.7845, 0.25], ["Al", "8f", 0, 0.3395, 0.055]], "relaxed_in": "r²SCAN", "starting_structure": "a calculated one from the Materials Project"}, "values": {"plasma_frequency_eV": 3.94, "rms_fermi_velocity_1e5_m_per_s": 5.18, "resistivity_times_mean_free_path_1e-16_ohm_m2": 17.3, "lowest_plasma_frequency_eV": 3.11, "highest_plasma_frequency_eV": 4.76, "resistivity_times_mean_free_path_along_best_axis_1e-16_ohm_m2": 12.0, "resistivity_times_mean_free_path_along_worst_axis_1e-16_ohm_m2": 25.9}, "ground_state": {"method": "r²SCAN", "program": "our DFT code", "energy_above_hull_meV_per_atom": 0, "magnetic_order_without_4f_moments": "none"}, "notes_on_the_results": {"notes": ["The plasma frequency is 4.76 eV along a, 3.78 along b and 3.11 along c, with a root mean square of 3.94.", "The resistivity times λ is 12.0 × 10⁻¹⁶ Ω m² along a, 19.6 along b and 25.9 along c, with a harmonic mean of 17.3."]}, "run_times": {"this_property": ["Our DFT code, r²SCAN single point with band energies (8 atoms, 320 k-points, bands at 102 k-points): 11 s on 4 vCPUs (AMD EPYC).", "Our DFT code, r²SCAN single point with band energies, 4 runs (8 atoms, 320 k-points): from 8 s (bands at 320 k-points) to 13 s (bands at 672 k-points) on 16 vCPUs (AMD EPYC), summing to 42 s.", "BoltzTraP2, band interpolation and Boltzmann transport, 3 runs (8 atoms, 4 bands): from 6 s (102 irreducible k-points) to 6 s (672 irreducible k-points) on 4 vCPUs (Intel Xeon), summing to 18 s.", "Together these used 13 vCPU-minutes."]}}